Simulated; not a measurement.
{"formula": "Nb2MnRu3", "space_group": "P6_3/mmc", "property": "Bader charges", "method": {"name": "r²SCAN, with Bader's analysis of the density", "program": "our DFT code", "known_error": "In our tests on over 100 crystals, our DFT code's and VASP's mean charges of an element differed by 0.01 e in the median, and by about 0.3 e at most, in perchlorates, where our DFT code's match a calculation with all the electrons."}, "notes": ["A Bader charge is not an oxidation state: in a salt it's usually smaller, and in an alloy it also counts how the atoms share the space.", "Our own script averages the atoms' charges, and gives any maximum of the density on a bond between two like atoms of a non-metal or metalloid to those atoms.", "Electrons between the atoms, as in an electride, count as an atom's unless the density has a maximum there.", "The remaining notes are on the crystal's structure and ground state.", "r²SCAN can give a metal moments that are too large, or that the real one lacks, and can choose the wrong order."], "caution": "The crystal's structure or ground state is in some doubt; see the notes after the results.", "values": {"mean_charges_e": {"Nb": 1.09, "Mn": 0.38, "Ru": -0.85}, "mean_basin_volumes_Å3": {"Nb": 14.5, "Mn": 11.1, "Ru": 16.8}}, "structure": {"cell": {"a": 5.152, "c": 7.885}, "sites": [["Nb", "4f", "1/3", "2/3", 0.0638], ["Mn", "2a", 0, 0, 0], ["Ru", "6h", 0.8287, 0.6574, 0.25]], "relaxed_in": "r²SCAN", "starting_structure": "a calculated one from the Open Quantum Materials Database"}, "ground_state": {"method": "r²SCAN", "program": "our DFT code", "energy_above_hull_meV_per_atom": 181, "magnetic_order": "antiferromagnetic"}, "notes_on_the_results": {"notes": ["The remaining notes are on the crystal's structure and ground state.", "A non-collinear magnetic order, of which none was calculated, is likely to be lower."]}, "run_times": {"this_property": ["Our DFT code, r²SCAN single point with Bader charges (24 atoms, 400 k-points, spin-polarised): 2.8 min on 16 vCPUs (Intel Xeon)."]}}